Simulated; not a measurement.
{"formula": "Si3N4", "space_group": "Fd-3m", "property": "point defect", "of": {"defect": "Si on N's site"}, "method": {"name": "HSE06 supercell at one k-point, with the atoms held where r²SCAN left them after a search in PBEsol, and corrected for its size", "program": "VASP 6.6.1, with our DFT code for the band gap and the permittivities, and pydefect 0.10.1 for the correction"}, "notes": ["The remaining notes are on the crystal's structure and ground state.", "The gap in r²SCAN is typically 20 to 30% too narrow, by our tests."], "caution": "Some of these results are doubtful; see the notes after them.", "values": {"host_band_gap_eV": 4.75, "stable_charges": null, "transition_levels": [{"charges": "+3/+2", "above_valence_band_eV": 2.42, "below_conduction_band_eV": 2.33}, {"charges": "+2/+1", "above_valence_band_eV": 2.64, "below_conduction_band_eV": 2.11}, {"charges": "+1/0", "above_valence_band_eV": 3.05, "below_conduction_band_eV": 1.7}, {"charges": "0/-1", "above_valence_band_eV": 3.48, "below_conduction_band_eV": 1.27}]}, "structure": {"origin_choice": 2, "cell": {"a": 7.73}, "sites": [["Si", "8a", 0.125, 0.125, 0.125], ["Si", "16d", 0.5, 0.5, 0.5], ["N", "32e", 0.2574, 0.2574, 0.2574]], "relaxed_in": "r²SCAN", "starting_structure": "a calculated one from the Open Quantum Materials Database"}, "ground_state": {"method": "r²SCAN", "program": "our DFT code", "energy_above_hull_meV_per_atom": 161, "magnetic_order": "none"}, "notes_on_the_results": {"notes": ["Charges from +3 to −1 were calculated, in a supercell of 84 atoms whose images lie 9.5 Å apart. There, at one mean-value k-point, away from Γ, VASP relaxed 15 defect structures with PBEsol, and then, with r²SCAN, the best at each charge that the defect held. A relaxation stops, often at its first step in the second functional, once it is predicted to gain under 4 meV more in the first or 8 meV in the second, and that gain is counted. One that runs out of steps may have up to 50 meV left. The size correction (after Kumagai and Oba) uses a static permittivity of 12.0.", "VASP then ran HSE06 on five of the defect's structures and on the perfect cell, with the atoms held. Those are the states that were stable in r²SCAN or might become so, and the hybrid hasn't tested any other charge. The valence-band top is the perfect cell's highest level, moved by r²SCAN's step from its k-point to the true top, and the gap of 4.8 eV is HSE06's by our DFT code.", "The study in r²SCAN has these doubts. A separate search, for the crystal's doping limits, found this defect lower, with a formation energy at the valence-band top of −2.02 eV at a charge of +7, −1.61 eV at +6, −1.96 eV at +5 and −0.20 eV at +4. So which charges are stable isn't settled, nor is any level or energy that this undercuts. The hybrid ran only on its structures, so a level beside a charge of +7, +6, +5 and +4 isn't settled here either.", "As the Fermi level rises through the gap, the defect's charge seems to go from +3 to +2, then +1, then 0, then −1. (+3/+2) lies 2.42 eV above the valence-band top and 2.33 eV below the conduction-band bottom. (+2/+1) lies 2.64 eV above the valence-band top and 2.11 eV below the conduction-band bottom. (+1/0) lies 3.05 eV above the valence-band top and 1.70 eV below the conduction-band bottom. (0/−1) lies 3.48 eV above the valence-band top and 1.27 eV below the conduction-band bottom.", "Counting from the valence-band top, the study from r²SCAN's energies, in the same gap, has (+3/+2) at 2.44 eV; (+2/+1) at 2.82 eV; (+1/0) at 3.07 eV; (0/−1) at 3.66 eV.", "At a charge of −1, it has 4 Si at 2.03 to 2.09 Å, where N had 4 Si at 1.77 to 1.88 Å. At a charge of 0, with one unpaired electron and 34% of the atoms' spin on one Si, it has 4 Si at 2.04 to 2.14 Å, where N had 4 Si at 1.77 to 1.88 Å. At a charge of +1, it has 1 N at 2.05 Å and 4 Si at 2.07 to 2.42 Å, where N had 4 Si at 1.77 to 1.88 Å, and lies 0.5 Å off the site. At a charge of +2, with one unpaired electron and 85% of the atoms' spin on three Si and four N, it has 2 N at 1.98 Å and 3 Si at 2.13 Å, where N had 4 Si at 1.77 to 1.88 Å (of which 1 Si is now 2.79 Å away), and lies 0.9 Å off the site. At a charge of +3, it has 2 N at 1.88 Å and 3 Si at 2.08 to 2.22 Å, where N had 4 Si at 1.77 to 1.88 Å (of which 1 Si is now 2.91 Å away), and lies 0.9 Å off the site.", "At a charge of 0, HSE06 leaves a force of 0.7 eV/Å, net of any in the perfect cell, on an atom, so that state might gain up to some tenths of an eV by relaxing.", "No charge more positive than +3 was calculated, though it may reach one, so a level may be missing. Only the nearest neighbours are listed, so longer bonds may be left out.", "The charge +2 is stable by only 0.11 eV, which is within this method's error, so it may not be stable at all. HSE06 often makes so wide a gap too narrow, by a few tenths of an eV or, in the widest, by over 2 eV, so levels may lie further from one edge or both than is given, and one just inside the true gap may be missed.", "The remaining notes are on the crystal's structure and ground state.", "The crystal lies 161 meV per atom above another structure of this formula, a measured one (COD 2102550) in space group P6_3/m."], "on_the_method": {"known_error": "This sort of defect wasn't checked systematically, but donors' levels deeper than 0.1 eV were 0.3 eV from measured ones on average, and anion vacancies' 0.5 eV."}}, "run_times": {"this_property": ["Our DFT code, r²SCAN single point (14 atoms, 5×5×5 k-mesh): 6 s on 4 vCPUs (AMD EPYC).", "Our DFT code, HSE06 single point with band energies (14 atoms, 4×4×4 k-mesh, bands at 1 k-point): 15 s on 16 vCPUs (AMD EPYC).", "Our DFT code, r²SCAN single point with band energies (14 atoms, 6×6×6 k-mesh, bands at 4 k-points): 5 s on 4 vCPUs (AMD EPYC).", "Our DFT code, r²SCAN DFPT Γ-point phonons, permittivity and Born charges with their ground state (14 atoms, 5×5×5 k-mesh, further k-points of its own for the field's response): 12 s on 16 vCPUs (AMD EPYC).", "pydefect, finite-size charge corrections, 20 runs: 2 to 3 s each on 4 vCPUs, summing to 44 s.", "Its runs, timed or not, include those on the perfect crystal, and the semilocal search for the defect's structures."]}}